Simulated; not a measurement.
{"material": "amorphous Ag₁₄Ga₆Se₈₀", "family": "selector and phase-change alloys", "design": {"base": "Se", "second": "Ag", "second_percent": 14, "third": "Ga", "third_percent": 6, "fourth": null, "fourth_percent": 0}, "nominal_atomic_percent": {"Ag": 14.0, "Ga": 6.0, "Se": 80.0}, "method": "One cell of this glass, which learned potentials quenched from the melt and DFT then relaxed. One cell's values scatter about the glass's. The melts were cooled under a load, which was chosen to bring six trial glasses near their measured densities. So fast a quench leaves more disorder than a real glass has, and the composition may really crystallise or unmix. VASP then calculated the cells in r²SCAN+rVV10 at one k-point, without spin. A cell counts as relaxed if no force is over 0.15 eV/Å. A learned potential proposes how the ions follow a strain or a field, and directions in which it slides are pinned. That can leave one cell's modulus a fifth too high. The moduli are Voigt's averages, an upper bound. Neighbours are counted within 0.4 Å of the sum of their covalent radii but not across four-membered rings, and their means are over the atoms. The mean bond length averages each kind of bond's median. The formation energy is from the elements' crystals and molecules, whose runs had their own cutoff and k-meshes, with no correction. The electrons' responses are plain r²SCAN's. The spectrum is of independent electrons on a finer mesh, with the empty bands raised by HSE06's shift. Tauc's line is fitted where α is 100,000 to 400,000 per cm. The index is at 1550 nm, from that spectrum alone. The index leaves out the defects' absorption, below the Tauc gap or under 0.25 eV in r²SCAN. A nearly gapless cell's index can be a fifth from the others'.", "check_against_measurements": {"summary": "Against measurements on chalcogenide films and glasses, this method's mean error, and its root-mean-square error in a change, were: density 3% low and 4% (32 cases, and 1 with no value); Young's modulus 14% low and 20% (32 cases); index 7% high and 11% (18 cases); dielectric constant κ 4% high and 24% (8 cases, and 2 with no value); Tauc gap 22% low and 29% (27 cases). Over amorphous materials of all sorts, they were 1% high and 2% for 50 bond lengths, and 1% high and 13% for 53 coordination numbers. Between like materials the Tauc gap did no better than predicting no change. There were too few cases to judge dielectric constant κ. No formation energy or thermal conductivity was compared.", "properties": {"density": {"bar": "met", "least_change_taken_as_resolved": "10%"}, "Young's modulus": {"bar": "missed, with an error in a change of 20%, against a bar of 13% and 44% for predicting no change", "least_change_taken_as_resolved": "22%"}, "refractive index": {"bar": "missed, with an error in a change of 11%, against a bar of 3.5% and 22% for predicting no change", "least_change_taken_as_resolved": "13%"}, "mean bond length": {"bar": "missed, with an error in a change of 2.7% among films, against a bar of 2% and 22% for predicting no change", "least_change_taken_as_resolved": "4%"}, "mean coordination number": {"bar": "missed, with an error in a change of 13% (15% among films), against a bar of 10% and 69% for predicting no change", "least_change_taken_as_resolved": "17%"}}, "failed": {"Tauc gap, between like materials": "an error in a change of 29%, against a bar of 9% and 24% for predicting no change"}}, "atoms_in_the_cell": {"Ag": 14, "Ga": 6, "Se": 80}, "density_g_per_cm3": 5.161, "youngs_modulus_gpa": 23.434, "mean_coordination": 2.98, "mean_bond_length_angstrom": 2.522, "formation_energy_ev_per_atom": -0.02, "bulk_modulus_gpa": 21.217, "shear_modulus_gpa": 8.904, "failures": [], "structure_from_the_learned_potential": {"cubic_cell_side_angstrom": 13.757, "positions_angstrom": {"Ag": [[7.216, 0.352, 2.53], [0.897, 5.787, 2.151], [8.267, 13.447, 6.595], [5.761, 10.894, 12.487], [10.162, 9.547, 1.771], [10.124, 3.229, 8.851], [2.289, 7.051, 5.995], [13.322, 6.809, 8.813], [5.973, 4.394, 0.042], [8.236, 7.292, 12.221], [11.444, 0.696, 2.662], [13.325, 0.138, 11.217], [4.496, 0.887, 5.513], [8.654, 7.416, 3.319]], "Ga": [[3.187, 12.757, 10.271], [3.069, 6.473, 9.105], [10.93, 11.268, 11.563], [1.213, 5.625, 11.99], [1.209, 11.035, 13.089], [3.535, 3.74, 6.804]], "Se": [[13.036, 2.759, 0.43], [3.777, 1.105, 11.304], [3.612, 1.561, 7.879], [2.022, 0.318, 4.268], [11.18, 0.96, 9.728], [7.077, 3.953, 5.62], [10.076, 6.543, 10.254], [12.521, 12.401, 1.241], [10.315, 9.16, 12.66], [1.636, 10.388, 4.25], [10.86, 1.017, 12.111], [1.262, 1.206, 7.767], [4.587, 10.497, 2.213], [11.434, 5.725, 7.178], [1.062, 12.871, 0.891], [9.283, 1.691, 1.605], [5.615, 5.881, 2.952], [6.907, 1.729, 9.068], [5.284, 12.832, 3.848], [12.357, 4.022, 5.867], [8.663, 3.455, 11.568], [4.671, 7.394, 11.769], [13.322, 11.242, 11.347], [1.548, 8.899, 0.459], [6.429, 11.674, 5.568], [6.585, 11.738, 9.816], [5.929, 13.151, 0.178], [3.167, 10.878, 11.709], [10.436, 7.252, 5.554], [10.784, 9.458, 8.181], [2.231, 9.85, 8.207], [10.294, 6.81, 1.504], [0.765, 3.008, 2.273], [0.869, 1.953, 12.585], [13.549, 1.651, 4.007], [3.67, 3.574, 0.328], [12.635, 6.283, 12.892], [8.383, 9.069, 8.327], [12.247, 8.202, 11.539], [13.303, 7.805, 1.039], [12.512, 8.052, 4.684], [4.689, 12.039, 8.498], [8.957, 11.889, 3.012], [0.216, 6.23, 4.592], [9.584, 12.874, 12.723], [10.319, 12.951, 4.741], [4.757, 8.649, 0.725], [3.969, 8.265, 7.684], [1.786, 12.256, 5.693], [1.762, 4.946, 7.788], [8.342, 5.203, 9.337], [10.669, 2.325, 6.382], [7.05, 1.622, 5.282], [12.384, 10.557, 2.723], [7.836, 10.253, 4.272], [8.367, 4.918, 13.36], [7.907, 7.02, 7.459], [5.728, 4.464, 7.488], [3.767, 9.42, 4.166], [8.194, 13.488, 9.197], [0.337, 8.864, 7.296], [6.521, 2.313, 11.291], [11.048, 4.871, 2.708], [7.94, 10.426, 0.37], [10.609, 11.573, 9.145], [3.445, 5.639, 3.77], [1.001, 13.043, 9.134], [9.186, 3.549, 3.078], [11.982, 0.488, 6.898], [6.432, 8.677, 10.931], [6.609, 7.077, 4.746], [7.105, 8.286, 0.923], [2.637, 5.705, 0.168], [3.229, 3.341, 4.441], [3.932, 0.492, 13.613], [1.446, 7.509, 10.56], [0.883, 3.567, 10.812], [4.689, 5.407, 10.498], [11.878, 4.929, 10.328], [11.898, 11.183, 5.02]]}}, "structure_relaxed_by_dft": {"cubic_cell_side_angstrom": 13.844, "positions_angstrom": {"Ag": [[7.069, 0.488, 2.723], [0.757, 6.012, 2.124], [8.606, 13.768, 6.724], [5.762, 10.907, 12.777], [11.276, 8.842, 2.543], [10.855, 2.789, 9.063], [2.499, 7.026, 5.896], [13.465, 6.862, 8.851], [5.81, 4.761, 13.649], [8.315, 7.572, 11.728], [11.15, 0.867, 1.3], [13.801, 13.708, 11.705], [4.99, 0.141, 6.534], [8.642, 8.001, 3.422]], "Ga": [[3.332, 12.841, 10.35], [3.142, 6.544, 9.151], [10.976, 11.137, 11.446], [1.239, 5.728, 12.043], [1.191, 10.964, 13.049], [3.501, 3.707, 6.76]], "Se": [[12.989, 2.897, 0.379], [3.815, 1.113, 11.518], [3.46, 1.603, 7.99], [2.049, 0.294, 4.046], [11.515, 0.681, 10.505], [7.398, 3.861, 6.211], [10.116, 6.278, 9.957], [12.384, 12.296, 0.874], [10.396, 9.049, 12.559], [1.595, 10.425, 4.125], [10.219, 0.854, 12.44], [1.175, 1.024, 7.757], [4.79, 10.475, 2.545], [11.665, 5.571, 7.185], [0.804, 12.985, 0.502], [8.659, 2.048, 1.437], [6.078, 5.915, 3.629], [6.698, 1.761, 9.259], [5.59, 12.818, 4.254], [12.599, 3.851, 5.837], [8.559, 3.563, 11.674], [4.641, 7.455, 12.025], [13.406, 11.078, 11.262], [1.479, 8.996, 0.567], [7.056, 11.706, 5.699], [6.785, 11.952, 10.134], [5.857, 13.139, 0.342], [3.258, 10.934, 11.795], [10.575, 7.011, 5.595], [10.748, 9.438, 7.92], [2.254, 9.971, 8.2], [10.05, 6.781, 1.601], [0.538, 3.161, 2.318], [0.81, 2.158, 12.644], [13.708, 1.372, 3.695], [3.674, 3.691, 0.403], [12.661, 6.272, 12.801], [8.304, 9.155, 8.021], [12.197, 8.099, 11.303], [13.23, 7.97, 0.832], [12.613, 8.073, 4.855], [4.95, 12.095, 8.664], [9.051, 12.083, 2.535], [0.299, 6.308, 4.595], [9.397, 12.481, 12.719], [10.288, 0.055, 3.796], [4.764, 8.606, 1.057], [3.946, 8.336, 7.696], [1.6, 12.368, 5.499], [1.802, 5.026, 7.825], [8.663, 4.525, 9.379], [10.759, 2.348, 6.416], [7.05, 1.671, 5.504], [12.555, 11.067, 2.86], [8.791, 10.612, 4.269], [8.189, 5.312, 13.148], [7.629, 7.073, 7.339], [5.607, 4.51, 7.632], [3.766, 9.575, 4.475], [8.184, 13.768, 9.396], [0.305, 8.973, 7.429], [6.295, 2.329, 11.491], [10.996, 4.832, 2.563], [7.942, 10.346, 0.371], [10.609, 11.489, 9.039], [3.714, 5.679, 3.824], [1.091, 13.043, 9.295], [9.212, 3.514, 3.237], [11.332, 0.172, 7.157], [6.239, 8.908, 11.051], [6.622, 7.663, 5.075], [7.103, 8.232, 1.036], [2.516, 5.753, 0.245], [3.393, 3.412, 4.377], [3.892, 0.443, 13.827], [1.496, 7.611, 10.603], [0.938, 3.669, 10.796], [4.793, 5.578, 10.595], [12.155, 4.868, 10.296], [11.937, 12.712, 4.963]]}}, "run_times": ["melt and quench on the learned potential PET-MAD-S 1.6 (with VASP's single points, to correct its pressure), 6 runs (100 atoms): 5,166 to 6,651 s each on 4 vCPUs (AMD EPYC).", "r²SCAN+rVV10 relaxation in VASP, 6 runs (100 atoms): 684 to 2,352 s each on 16 vCPUs (AMD EPYC, Intel Xeon).", "a step, with no result, 4 runs: 122 to 169 s each on 16 vCPUs (AMD EPYC).", "r²SCAN+rVV10 elastic constants in VASP, 6 runs (100 atoms): 936 to 1,702 s each on 16 vCPUs (AMD EPYC, Intel Xeon).", "HSE06 levels in VASP, 4 runs (100 atoms): 246 to 345 s each on 16 vCPUs (AMD EPYC, Intel Xeon).", "r²SCAN optical spectrum in VASP, 4 runs (100 atoms): 808 to 971 s each on 16 vCPUs (AMD EPYC, Intel Xeon)."]}